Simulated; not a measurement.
{"formula": "GdNi5", "space_group": "P6/mmm", "property": "Mössbauer parameters", "of": {"nucleus": "155Gd"}, "method": {"name": "r²SCAN", "program": "dft", "known_error": "In our tests its isomer shifts missed 17 measured ones by 0.02 mm/s on average, of a range of 0.7."}, "notes": ["The parameters are for atoms at rest. Velocities are for the γ ray of 86.5 keV. The coupling is eQVzz, for the ground level's tabulated quadrupole moment Q of +1270 mb (Stone, IAEA, INDC(NDS)-0833, 2021).", "The isomer shift is against a source in SmPd₃, from the density at the nucleus by a straight line that is fitted to the measured shifts of 17 sites. Thirteen of those sites are in closely related silicides, and none is in an oxide. In our tests on three metals, Vzz was 0.4 to 1.6 times the measured one.", "Spin–orbit coupling is left out, which can move the gradients at and beside Gd. In our tests it moved some heavy elements' by next to nothing, and Bi's in Bi₂Se₃ by over half.", "The gradients are those of the magnetic state, whose order, uneven filling of the orbitals or slight distortion can give a site a gradient or an asymmetry that the structure's symmetry forbids.", "The remaining notes are on the crystal's structure and ground state.", "r²SCAN can give a metal moments that are too large, or that the real one lacks, and can choose the wrong order."], "values": {"sites": {"Gd": {"isomer_shift_mm_per_s": 0.26, "quadrupole_coupling_mm_per_s": 5.31, "Vzz_1e21_V_per_m2": 12.1, "asymmetry": 0, "Vzz_axis": "along c"}}}, "structure": {"cell": {"a": 4.859, "c": 3.917}, "sites": [["Gd", "1a", 0, 0, 0], ["Ni", "2c", "1/3", "2/3", 0], ["Ni", "3g", 0.5, 0, 0.5]], "relaxed_in": "r²SCAN", "starting_structure": "a measured one from the Crystallography Open Database"}, "ground_state": {"method": "r²SCAN", "program": "dft", "energy_above_hull_meV_per_atom": 0, "magnetic_order": "ferrimagnetic"}, "notes_on_the_results": {"notes": ["No hyperfine field is given, since in our tests at Eu and Gd its contact part was 3 to 8 times the whole measured field."]}, "run_times": {"this_property": ["r²SCAN single point with electric field gradients (6 atoms, 6,069 k-points, spin-polarised): 45 s on 16 vCPUs (AMD EPYC).", "r²SCAN single point with electric field gradients (6 atoms, 2,704 k-points, spin-polarised): 89 s on 4 vCPUs (AMD EPYC).", "Together these used 18 vCPU-minutes."]}}